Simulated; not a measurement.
{"material": "amorphous SiO₂/largely crystalline HfO₂ with an oxide layer of 50% Lu and 50% Sr", "family": "dipole layers between amorphous silica and largely crystalline hafnia", "design": {"dopant": "Sr", "codopant": "Lu", "share": 50}, "added_cations_1e14_per_cm2": {"Lu": 3.63, "Sr": 3.63}, "method": "Learned potentials made this structure. NEP89 quenched the two films, and PET-MAD relaxed them, and then, with every mass set to 25 u, melted the middle of the stack at 5000 K, held it at 3200 K for 4.5 ps, cooled it to 1400 K in 9 ps and then to 100 K, and relaxed it. r²SCAN at 500 eV (PAW, Γ point, dipole correction) then relaxed it for up to 12 steps, towards 0.12 eV/Å. Atoms tagged 0 stayed where the potentials put them, and those tagged 2 moved as one body. The undoped stacks' and crystalline oxides' values were calculated beforehand in the DFT code, with the same PAW files. A threshold shift is the vacuum step of a blank, which is the same stack with a layer of HfO₂, less this stack's.", "check_against_measurements": "This method missed its check: for six elements, differences between mean shifts were 0.32 V off, where 0.25 was allowed and predicting no change gives 0.44. That supports a large change's direction, and not its size. The other quantities are unchecked. No measured shift was compared for Lu. Measured with Sr alone, in other stacks: the most negative of five caps of unknown dose (Kirsch et al., Applied Physics Letters, 2008), whose shifts were 0.25 to 0.6 V in size (Sivasubramani et al., VLSI Symposium 2007).", "limits": "There is no silicon channel, gate metal or fixed charge, and the layer was put at the interface by hand. The potentials have no explicit long-range electrostatics. PET-MAD's energies favour large dipoles more than r²SCAN's do, so it probably exaggerates differences between layers. The slab's free faces can set its gap. The melt's height is fixed by an assumed volume for each oxide, which the added thickness mostly repeats.", "note": "This is one small glass. Its step scatters from glass to glass by 0.6 to 1.2 V, depending on the layer, so only the mean of many is a prediction. A state's shares are as the DFT code divides it among the atoms, and another division would give other shares.", "zero_of_the_shifts": "The blank only adds HfO₂ to HfO₂, which should shift nothing, yet its vacuum step lies 0.26 ± 0.05 V from that of the stack with no layer, for an unknown cause. So the zero of these shifts is unsure by about that much, and those from the blank were mostly more negative than the measured ones.", "threshold_shift_of_all_cells_V": {"mean": -0.801, "standard_error": 0.08, "cells": 128, "mean_from_the_stack_with_no_layer": -0.537}, "r2SCAN": {"vacuum_step_hafnia_less_silica_eV": -0.724, "slab_gap_eV": 3.718, "highest_filled_state_shares": {"O": 0.86, "Si": 0.0, "Hf": 0.02, "Sr": 0.01, "Lu": 0.11}, "lowest_empty_state_shares": {"O": 0.43, "Si": 0.01, "Hf": 0.55, "Sr": 0.0, "Lu": 0.0}, "threshold_shift_V": -0.367, "largest_force_left_eV_per_angstrom": 0.096, "dopants": {"Lu": {"effective_coordination_number": 5.25, "oxygen_bond_angstrom": 2.233, "share_of_its_oxygens_on_Si": 0.33, "share_of_its_oxygens_on_Hf": 0.71}, "Sr": {"effective_coordination_number": 4.42, "oxygen_bond_angstrom": 2.535, "share_of_its_oxygens_on_Si": 0.61, "share_of_its_oxygens_on_Hf": 0.44}}, "Si_O_Si_bridges": 41, "oxygens_on_one_Si": 14, "O_O_bonds": 0}, "structure_from_the_learned_potentials": {"cell_angstrom": [10.5, 10.5, 29.0], "elements": "O O O Si O O Si Si O O O O O O Si O O Si Si O O O Si O O Si Si Si Si O O O Si Si O O O O O O O O O Si O Si O O O O O O Si Si Si O Si O Si O Si O O Si O Si Si O O O O O O O Hf Hf O O O Hf O O O Hf O Hf Hf O O O O Hf O Hf O O Hf O Hf O Hf O O Hf O Hf O O O O O O Hf O O O O Hf Hf Hf O O O O O Hf O Hf O O O Hf Hf Hf O O Hf O Hf O O O O O O Sr Lu O O Sr O O Sr Lu Sr Lu O O O O O Lu", "tags": "010101000100110001111001111100000010100001110011001100111000000011110011212111122111122221111111211112222122122221112211222111121211211221221121111111111111111111", "positions_angstrom": [[1.491, 1.993, 8.725], [1.861, 4.294, 10.085], [9.067, 2.102, 5.22], [5.469, 6.823, 9.874], [9.126, 8.83, 7.377], [1.492, 6.012, 17.557], [10.117, 4.784, 8.101], [3.852, 3.66, 6.389], [1.049, 8.034, 7.444], [3.784, 10.445, 9.804], [8.272, 7.332, 5.377], [5.706, 0.946, 7.947], [7.485, 2.237, 9.52], [0.396, 10.139, 8.91], [5.2, 6.271, 7.003], [8.322, 10.027, 5.182], [3.523, 3.583, 7.949], [0.677, 1.006, 9.713], [4.198, 3.205, 16.437], [3.318, 8.525, 12.747], [4.832, 8.269, 10.266], [2.605, 4.09, 5.476], [10.39, 8.672, 8.38], [1.665, 0.82, 11.0], [0.291, 4.842, 12.245], [8.773, 2.968, 10.23], [7.362, 3.398, 13.111], [1.751, 4.687, 11.71], [1.323, 4.971, 5.851], [8.034, 4.657, 5.573], [4.728, 7.453, 5.997], [4.507, 6.543, 8.451], [7.152, 0.854, 8.698], [3.943, 8.838, 6.293], [2.258, 8.233, 10.24], [4.949, 4.838, 6.299], [9.509, 4.383, 9.616], [9.481, 3.463, 7.397], [6.614, 1.457, 5.501], [8.233, 0.871, 7.479], [0.058, 4.29, 5.111], [7.387, 9.995, 9.543], [3.191, 3.121, 15.196], [3.548, 8.894, 9.485], [1.112, 4.947, 7.479], [1.286, 8.006, 5.831], [9.862, 1.754, 10.314], [3.653, 2.46, 10.189], [4.82, 10.1, 5.866], [6.773, 6.34, 7.264], [2.583, 6.133, 11.882], [9.524, 8.119, 9.702], [9.26, 3.594, 5.78], [5.319, 1.043, 6.356], [2.598, 3.153, 9.187], [3.972, 0.949, 12.272], [3.294, 1.04, 10.838], [9.29, 6.03, 7.462], [9.034, 8.709, 5.753], [0.013, 8.662, 5.103], [8.076, 6.075, 6.38], [2.578, 8.879, 5.443], [1.52, 6.485, 5.354], [8.101, 0.973, 5.856], [7.923, 2.179, 14.042], [2.185, 7.768, 11.865], [7.963, 8.594, 10.194], [7.95, 8.75, 11.794], [3.565, 8.89, 7.872], [4.25, 2.17, 5.96], [2.735, 3.666, 12.561], [8.245, 3.46, 11.677], [6.937, 5.375, 23.19], [10.061, 3.53, 18.866], [4.225, 5.612, 23.29], [0.074, 10.003, 17.157], [0.776, 8.144, 12.555], [7.49, 2.231, 18.338], [8.214, 3.911, 16.358], [4.342, 1.71, 23.33], [8.249, 0.261, 23.332], [1.192, 0.818, 13.888], [6.893, 8.079, 19.064], [4.982, 8.771, 19.611], [3.804, 0.237, 14.747], [7.006, 7.303, 22.504], [1.443, 3.568, 21.721], [5.303, 7.325, 23.723], [0.023, 3.493, 23.309], [4.86, 8.51, 16.705], [0.323, 0.216, 19.104], [7.926, 4.356, 18.343], [10.331, 9.126, 15.336], [9.475, 1.662, 19.2], [8.44, 1.3, 20.943], [9.346, 1.099, 17.056], [9.599, 9.083, 23.125], [4.1, 7.008, 19.118], [4.201, 4.991, 19.292], [9.238, 8.678, 17.907], [5.565, 1.52, 18.792], [8.066, 8.061, 23.897], [8.352, 6.185, 21.359], [9.215, 5.112, 22.884], [5.732, 1.959, 21.897], [7.528, 1.705, 16.074], [2.756, 2.119, 22.248], [4.935, 5.4, 21.475], [4.908, 5.744, 14.886], [2.371, 5.025, 22.727], [3.02, 0.002, 23.489], [8.524, 9.016, 21.415], [6.427, 3.881, 21.742], [9.146, 6.012, 18.52], [3.381, 9.43, 21.153], [2.324, 4.536, 20.007], [10.298, 6.772, 23.37], [4.214, 8.939, 22.96], [6.75, 5.264, 15.651], [3.967, 10.34, 16.728], [4.672, 3.66, 23.804], [5.533, 0.02, 23.45], [8.06, 3.3, 22.788], [6.085, 0.502, 17.051], [2.041, 9.844, 16.7], [0.559, 5.384, 19.088], [4.116, 10.342, 18.778], [9.426, 1.804, 22.667], [5.78, 3.308, 12.87], [0.247, 0.355, 23.277], [6.302, 5.323, 17.769], [2.82, 1.803, 13.754], [6.869, 0.12, 21.824], [8.82, 7.699, 19.655], [7.58, 4.047, 20.258], [2.918, 7.353, 23.186], [1.728, 0.223, 21.756], [7.674, 7.004, 15.765], [1.335, 6.83, 21.978], [5.84, 8.774, 21.557], [0.441, 1.852, 21.132], [0.116, 5.058, 21.331], [0.877, 8.799, 22.093], [6.298, 0.07, 19.903], [7.562, 10.298, 15.186], [5.397, 9.616, 13.026], [7.145, 8.802, 16.748], [7.074, 7.269, 9.741], [5.092, 3.275, 19.738], [9.336, 10.387, 13.453], [2.109, 7.248, 15.189], [7.628, 4.902, 13.746], [8.951, 6.128, 11.871], [1.84, 9.152, 14.391], [10.299, 6.681, 15.885], [4.537, 4.976, 12.844], [5.36, 5.747, 11.029], [5.774, 3.126, 15.997], [3.942, 1.919, 17.411], [0.438, 7.194, 20.095], [3.821, 4.53, 17.35], [3.517, 6.645, 16.48]]}, "structure_after_r2SCAN": {"cell_angstrom": [10.5, 10.5, 29.0], "elements": "O O O Si O O Si Si O O O O O O Si O O Si Si O O O Si O O Si Si Si Si O O O Si Si O O O O O O O O O Si O Si O O O O O O Si Si Si O Si O Si O Si O O Si O Si Si O O O O O O O Hf Hf O O O Hf O O O Hf O Hf Hf O O O O Hf O Hf O O Hf O Hf O Hf O O Hf O Hf O O O O O O Hf O O O O Hf Hf Hf O O O O O Hf O Hf O O O Hf Hf Hf O O Hf O Hf O O O O O O Sr Lu O O Sr O O Sr Lu Sr Lu O O O O O Lu", "tags": "010101000100110001111001111100000010100001110011001100111000000011110011212111122111122221111111211112222122122221112211222111121211211221221121111111111111111111", "positions_angstrom": [[1.491, 1.993, 8.725], [1.842, 4.29, 10.096], [9.067, 2.102, 5.22], [5.504, 6.84, 9.862], [9.126, 8.83, 7.377], [1.94, 5.94, 17.232], [10.117, 4.784, 8.101], [3.852, 3.66, 6.389], [1.049, 8.034, 7.444], [3.729, 10.459, 9.727], [8.272, 7.332, 5.377], [5.706, 0.946, 7.947], [7.466, 2.253, 9.48], [0.403, 10.134, 8.899], [5.2, 6.271, 7.003], [8.322, 10.027, 5.182], [3.523, 3.583, 7.949], [0.683, 0.998, 9.698], [4.65, 3.176, 16.306], [3.578, 8.503, 12.552], [4.937, 8.336, 10.176], [2.605, 4.09, 5.476], [10.39, 8.672, 8.38], [1.655, 0.814, 10.997], [0.35, 4.962, 12.286], [8.777, 2.946, 10.173], [7.371, 3.3, 13.02], [1.796, 4.696, 11.73], [1.323, 4.971, 5.851], [8.034, 4.657, 5.573], [4.728, 7.453, 5.997], [4.507, 6.543, 8.451], [7.152, 0.854, 8.698], [3.943, 8.838, 6.293], [2.333, 8.159, 10.186], [4.949, 4.838, 6.299], [9.522, 4.374, 9.606], [9.481, 3.463, 7.397], [6.614, 1.457, 5.501], [8.233, 0.871, 7.479], [0.058, 4.29, 5.111], [7.408, 10.005, 9.564], [3.639, 3.165, 15.058], [3.586, 8.895, 9.464], [1.112, 4.947, 7.479], [1.286, 8.006, 5.831], [9.846, 1.723, 10.263], [3.643, 2.462, 10.176], [4.82, 10.1, 5.866], [6.773, 6.34, 7.264], [2.683, 6.108, 11.852], [9.554, 8.106, 9.692], [9.26, 3.594, 5.78], [5.319, 1.043, 6.356], [2.588, 3.162, 9.188], [4.07, 0.899, 12.161], [3.285, 1.032, 10.796], [9.29, 6.03, 7.462], [9.034, 8.709, 5.753], [0.013, 8.662, 5.103], [8.076, 6.075, 6.38], [2.578, 8.879, 5.443], [1.52, 6.485, 5.354], [8.101, 0.973, 5.856], [7.998, 2.069, 13.856], [2.351, 7.746, 11.811], [7.994, 8.573, 10.162], [7.992, 8.676, 11.764], [3.565, 8.89, 7.872], [4.25, 2.17, 5.96], [2.76, 3.657, 12.568], [8.245, 3.451, 11.593], [7.549, 5.233, 22.924], [10.65, 3.416, 18.568], [4.837, 5.47, 23.024], [0.566, 9.877, 16.964], [1.007, 8.223, 12.554], [8.04, 2.122, 18.093], [8.668, 3.866, 16.137], [4.953, 1.568, 23.063], [8.861, 0.119, 23.066], [1.533, 0.767, 13.971], [7.437, 7.92, 18.864], [5.533, 8.682, 19.343], [4.209, 0.21, 14.628], [7.618, 7.161, 22.237], [2.055, 3.426, 21.454], [5.915, 7.183, 23.457], [0.634, 3.351, 23.043], [5.366, 8.475, 16.748], [0.892, 0.094, 18.87], [8.507, 4.24, 18.143], [10.83, 8.896, 15.209], [10.063, 1.561, 18.958], [9.045, 1.146, 20.685], [9.91, 1.018, 16.842], [10.211, 8.941, 22.859], [4.584, 6.933, 18.954], [4.876, 4.937, 19.092], [9.698, 8.637, 17.742], [6.107, 1.441, 18.608], [8.677, 7.919, 23.63], [8.964, 6.043, 21.093], [9.827, 4.97, 22.617], [6.344, 1.817, 21.63], [8.021, 1.595, 15.904], [3.367, 1.977, 21.982], [5.547, 5.258, 21.209], [5.274, 5.74, 14.87], [2.983, 4.883, 22.461], [3.632, -0.14, 23.223], [9.136, 8.874, 21.148], [7.039, 3.739, 21.475], [9.697, 5.884, 18.29], [3.982, 9.281, 20.896], [2.91, 4.466, 19.748], [10.91, 6.63, 23.103], [4.826, 8.797, 22.693], [7.122, 5.204, 15.583], [4.45, 10.295, 16.616], [5.284, 3.518, 23.538], [6.145, -0.122, 23.183], [8.672, 3.158, 22.522], [6.545, 0.456, 16.818], [2.564, 9.622, 16.568], [1.142, 5.256, 18.824], [4.632, 10.35, 18.646], [10.038, 1.662, 22.4], [5.786, 3.243, 12.766], [0.859, 0.213, 23.011], [6.778, 5.182, 17.748], [3.121, 1.783, 13.733], [7.481, -0.022, 21.558], [9.389, 7.554, 19.433], [8.259, 3.832, 20.04], [3.53, 7.211, 22.919], [2.34, 0.081, 21.49], [8.122, 6.904, 15.603], [1.946, 6.688, 21.712], [6.451, 8.632, 21.29], [1.046, 1.722, 20.856], [0.71, 4.91, 21.064], [1.488, 8.657, 21.826], [6.894, -0.053, 19.624], [8.192, 10.194, 15.11], [5.662, 9.644, 12.781], [7.686, 8.692, 16.624], [7.115, 7.258, 9.684], [5.703, 3.178, 19.561], [9.803, 10.069, 13.306], [2.663, 7.111, 14.877], [7.687, 4.795, 13.624], [8.836, 5.989, 11.779], [2.319, 9.101, 14.331], [10.848, 6.43, 15.423], [4.605, 4.983, 12.93], [5.431, 5.825, 11.079], [6.218, 3.108, 15.868], [4.404, 1.869, 17.25], [1.009, 7.061, 19.831], [4.289, 4.498, 17.202], [3.899, 6.632, 16.41]]}, "run_times": ["melt and quench of 2 cells with the learned potential PET-MAD, 64 runs (162 atoms): 1,963 to 6,374 s each on 4 vCPUs (AMD EPYC, Intel Xeon).", "r²SCAN relaxation, 128 runs (162 atoms): 132 to 959 s each on 16 vCPUs (AMD EPYC, Intel Xeon).", "HSE06 single point, 4 runs (162 atoms): 443 to 1,154 s each on 16 vCPUs (AMD EPYC, Intel Xeon)."]}